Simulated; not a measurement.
{"formula": "YIr", "space_group": "Pm-3m", "property": "vacancy", "of": {"defect": "Y vacancy", "charge": 0}, "method": {"name": "r²SCAN supercell, relaxed in a fixed cell", "program": "dft", "known_error": "In 25 pure metals the vacancy's energy was 0.3 eV from the measured one on average and up to 1.1 eV off; no alloy or metallic compound was checked, and of magnetic compounds only two oxides, whose O vacancies were 0.3 and 0.9 eV too high."}, "notes": ["It is in an antiferromagnetic supercell of 48 atoms that repeats every 10.2 Å.", "In the compound the chemical potential of Y is at most its element's, and wherever it is lower, the vacancy costs less by as much.", "The values leave out spin–orbit coupling."], "caution": "Some of these results are doubtful; see the notes after them.", "structure": {"cell": {"a": 3.417}, "sites": [["Y", "1a", 0, 0, 0], ["Ir", "1b", 0.5, 0.5, 0.5]], "relaxed_in": "r²SCAN", "starting_structure": "a measured one from the Crystallography Open Database"}, "values": {"formation_energy_with_its_atom_put_in_its_element_eV": 4.37, "the_same_with_no_atom_moved_eV": 4.88, "element_as": "hcp Y (space group P6_3/mmc, ferromagnetic in r²SCAN, unlike the real metal; the moments lower that metal by about 40 meV per Y atom)", "change_of_net_moment_muB": 0.0}, "ground_state": {"method": "r²SCAN", "program": "dft", "energy_above_hull_meV_per_atom": 0, "magnetic_order": "antiferromagnetic", "kind_of_order_is_decided_in_this_method": false}, "notes_on_the_results": {"notes": ["The energy with no atom moved is rough, since it adds the gain by relaxing as found on the relaxation's coarser k-points.", "Relaxing moves the nearest atoms: 8 Ir by 0.09 Å outwards; 6 Y by 0.12 to 0.22 Å inwards.", "The final run's finer k-points lowered the vacancy's energy by 0.09 eV, which is included. A learned potential (PET-OMat) gave DFT its first guess. It also pushed the atoms around this vacancy to look for other minima, and the lowest that it reached in that way led DFT to a higher form. Also relaxed: the same site from a pushed guess, 0.15 eV higher (its largest move is Ir's 2.84 Å and its shortest new contact is Ir–Ir at 2.84 Å).", "The remaining notes are on the crystal's structure and ground state.", "The magnetic order is undecided, since the lowest states are too close to rank with confidence. DFT often gives a metal weak moments that the real one lacks, so this one's may not be real.", "In its magnetic order, a distortion strains the crystal by up to 0.9%, which is averaged out in the structure that is given."]}, "run_times": {"this_property": ["The learned potential PET-OMat, relaxations of a supercell with a vacancy (47 atoms, 1 defect position): 18 s on 16 vCPUs (Intel Xeon).", "r²SCAN relaxation in a fixed cell, 3 runs (18 k-points, spin-polarised): from 86 s (48 atoms, 4 steps) to 2.9 min (47 atoms, 5 steps) on 16 vCPUs (AMD EPYC), summing to 5.9 min.", "r²SCAN single point, 5 runs (spin-polarised): from 37 s (4 atoms, 1,764 k-points) to 10 min (47 atoms, 147 k-points) on 16 vCPUs (AMD EPYC), summing to 28 min.", "r²SCAN single point (4 atoms, 216 k-points, spin-polarised): 8 s on 4 vCPUs (AMD EPYC).", "Together these used 9.3 vCPU-hours.", "Its runs, timed or not, include those on the perfect crystal, but not any shared ones behind its element's energy."]}}